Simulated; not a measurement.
{"formula": "Mg2Ni5GeB2", "space_group": "P4/mbm", "property": "relaxed structure and formation energy", "method": {"name": "r²SCAN", "program": "dft", "known_error": "On alloys and other crystals with few anions or none in our tests, it missed measured formation enthalpies by 0.05 eV per atom and volumes by 1.5% on average. Its competing phases and elements may have used any of our builds. Put on one zero, their energies agreed within 0.13 meV per atom in nine of ten, but about one magnetic run in fifty ended in another state."}, "notes": ["A learned potential took the relaxation's first steps, and DFT finished it. No distortion of lower symmetry was looked for, except any that an order of spins or orbitals brings, so the crystal may be unstable against one.", "The hull is built from a list of measured and predicted phases of these elements, in the same method. Most of those were relaxed by a learned potential and then loosely by DFT, which in a few left the potential's cell as it was.", "In our tests the cohesive energies of 22 transition metals missed by 0.4 eV per atom on average, and a compound carries its elements' errors in proportion.", "The states at the Fermi level are averaged over about 0.1 eV.", "A label such as Ni1 counts that element's sites, in the structure's order.", "Our list of phases has no other structure of this formula, so none was compared."], "values": {"formation_energy_eV_per_atom": -0.334, "energy_above_hull_meV_per_atom": 45, "cohesive_energy_eV_per_atom": 4.63, "band_gap_eV": 0.0, "states_at_fermi_level_per_eV_per_atom": 0.5, "unenhanced_sommerfeld_coefficient_mJ_per_K2_per_mol_of_atoms": 1.17, "density_g_per_cm3": 6.64, "volume_Å3_per_atom": 10.91, "magnetic_order": "none", "dimensions_of_bonding": 3, "is_polar": false, "nearest_neighbours_Å": {"Ni–B": 2.05, "Ni–Ge": 2.48, "Mg–B": 2.49}, "neighbours": {"Mg": "3 B (1 at 2.49 and 2 at 2.61 Å), 10 Ni (2 at 2.60, 4 at 2.67 and 4 at 2.72 Å) and 2 Mg at 2.92 Å", "Ni1": "4 B at 2.07 Å, 4 Ni at 2.48 Å and 4 Mg at 2.60 Å", "Ni2": "2 B at 2.05 Å (91° apart), 2 Ni at 2.48 and 2.57 Å, 2 Ge at 2.48 Å and 4 Mg (2 at 2.67 and 2 at 2.72 Å)", "Ge": "8 Ni at 2.48 Å [cube]", "B": "6 Ni (4 at 2.05 and 2 at 2.07 Å) and 3 Mg (1 at 2.49 and 2 at 2.61 Å)"}, "shortest_distances_of_other_pairs_Å": {"Ge–Ge": 2.92, "Mg–Ge": 3.18}, "lowest_mixture_of_other_formulas": [{"formula": "MgNi3B2", "space_group": "P6_422", "share_of_atoms": 0.6, "formation_energy_eV_per_atom": -0.393, "structure_is_from": "the Materials Project"}, {"formula": "Mg6Ni16Ge7", "space_group": "Fm-3m", "share_of_atoms": 0.264, "formation_energy_eV_per_atom": -0.357, "structure_is_from": "the Materials Project"}, {"formula": "MgNiGe", "space_group": "Pnma", "share_of_atoms": 0.082, "formation_energy_eV_per_atom": -0.363, "structure_is_from": "the Materials Project"}, {"formula": "Mg2Ni3Ge", "space_group": "R-3m", "share_of_atoms": 0.054, "formation_energy_eV_per_atom": -0.355, "structure_is_by_analogy": true}], "energy_above_that_mixture_meV_per_atom": 45}, "structure": {"cell": {"a": 8.64, "c": 2.924}, "sites": [["Mg", "4g", 0.1763, 0.6763, 0], ["Ni", "2c", 0, 0.5, 0.5], ["Ni", "8j", 0.0687, 0.2214, 0.5], ["Ge", "2a", 0, 0, 0], ["B", "4g", 0.3798, 0.8798, 0]], "relaxed_in": "r²SCAN", "before_relaxation": {"source": "a calculated one from the Alexandria database", "space_group": "P4/mbm", "cell": {"a": 8.727, "c": 2.95}, "sites": [["Mg", "4g", 0.1764, 0.6764, 0], ["Ni", "2c", 0, 0.5, 0.5], ["Ni", "8j", 0.0688, 0.222, 0.5], ["Ge", "2a", 0, 0, 0], ["B", "4g", 0.3799, 0.8799, 0]]}}, "notes_on_the_results": {"notes": ["The formation energy is relative to hcp Mg, ferromagnetic fcc Ni, diamond Ge and α-rhombohedral B.", "No lower state came from starting with parallel or opposed spins."]}, "run_times": {"relaxation_and_ground_state": ["The learned potential PET-OMat, first guess at the structure, which DFT may not use (20 atoms): 8 s on 4 vCPUs (AMD EPYC).", "r²SCAN single point, 6 runs (20 atoms): from 20 s (144 k-points, light settings) to 45 s (384 k-points) on 4 vCPUs (Intel Xeon), summing to 3.4 min.", "r²SCAN single point, 6 runs (spin-polarised, light settings): from 12 s (20 atoms, 144 k-points) to 40 s (40 atoms, 72 k-points) on 16 vCPUs (Intel Xeon), summing to 2.4 min.", "r²SCAN relaxation (20 atoms, 162 k-points, 5 steps): 14 s on 16 vCPUs (Intel Xeon).", "r²SCAN single point with band energies (20 atoms, 224 k-points, bands at 125 k-points): 22 s on 16 vCPUs (Intel Xeon).", "Together these used 62 vCPU-minutes."]}}